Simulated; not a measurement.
{"series": "Guests put into the same voids of amorphous ZrB₂, in which only the guest changes", "guest": "Na", "host": "amorphous ZrB₂", "what": "One extra Na atom, put in turn into each cell's roomiest void and the roomiest that lies 4.5 Å or more from that, and the lowest way that was found out of the place in which it comes to rest. That can be the site of a host atom, which it has pushed away. These are single hops, often uphill or with neighbours moving too, and not a path across the film.", "method": "Plane-wave PAW DFT in our DFT code, in neutral cells at the host's own lattice, with a Gaussian smearing of 0.1 eV and no vibrational terms. r²SCAN relaxed the atoms to about 0.025 eV/Å, and ran climbing-image elastic bands to 0.06, at the one k-point (¼, ¼, ¼) and without the program's default test that a top has only one unstable direction. Its energies are single points with a search for lower electronic states, on a shifted 2×2×2 mesh, with a smooth cutoff centred on 510 eV, and are extrapolated to no smearing. PBEsol and RPBE have the same structures, scaled to the host's volume in that functional, with no relaxation or search of their own, so a very low barrier can come out negative. They start from r²SCAN's state, or for a foreign guest from V to Ni afresh, with a moment on it.", "search": "The learned potential PET-MAD-S 1.6 let the guest fall, up to six times, to any lower state that it found within 2 Å or behind a barrier under 0.3 eV. It then pulled it in up to 16 directions until it rested in a well 2 Å or more away, and relaxed up to six of those paths. r²SCAN ran up to four of the lowest. From r²SCAN's start, another learned potential then made bands to up to 32 points around the guest, and r²SCAN ran up to three of the lowest. Where r²SCAN met a lower start, both searches proposed again from there, for up to six rounds in all. r²SCAN's lowest band from the last start that moves the guest 1.8 Å or more is given, with any that ends in a well preferred.", "definitions": "The solution energy is the cell's with the guest, less the host's and that of an atom of the guest's element. Where the host relaxed to a lower state once the guest was taken out, that state is the reference (host_settled_by_eV). The barrier is the path's top over its start, and the top over the element is the sum of those two. Any settling of the glass along the path counts in its top and end. An element's reference is its crystal, relaxed in each functional: body-centred cubic Na. A rate is (kT/h) exp(−barrier/kT), with that prefactor assumed, for a guest that is already at the start. It ignores the hop back, and so is no rate of diffusion. Neighbours lie within 0.45 Å of the sum of the two covalent radii. Charges and volumes are Bader's, and are null where the program warned of unstable basins at or beside the guest, and for Be, whose charges proved erratic. Moments are Hirshfeld's, and in a host that is otherwise no magnet a small one on the cell alone may be an artefact. atoms_near lists those within 3.6 Å of the guest, by their x, y and z from it in Å. band is at the one k-point, and gives each image's distance of the guest from its start in Å, and its energy in eV. Of the other bands, an unfinished one was usually stopped as too high, so its top is no saddle, and one to no well ends under 0.05 eV below its top. band's_warnings are the program's own codes. estimated_change_at_a_relaxed_volume_eV comes from the pressures and the bulk modulus, and isn't included in any value.", "lab_check": "This missed its check. It rests on three loose measurements of Cu's activation energy, with a mark of 25% on average. The last probably includes the energy of solution, and our mean top over the element is 58% under it. We found no value that we could use for amorphous Ta–N, Ta–Si–N, Ti–Si–N, W–N or a carbide. In 32 scored cases in metallic glasses the same barrier was on average 53% off, and too low in all. So these single hops' barriers and rates shouldn't be taken for those of long-range diffusion. No solution energy was checked.", "known_errors": "Sites differ, so in nitrides and carbides a case's mean solution energy has a standard error of about 0.24 eV (34% of its typical size), and its mean barrier one of 0.23 eV (18%). In other hosts those are 0.16 eV (26%) and 0.18 eV (16%). A missed path leaves a barrier too high, and a missed site leaves a solution energy too high and usually its barrier too low. A settling of the glass that no run exposed counts as binding, and leaves a solution energy too low. The later rounds of the search lowered the first round's top by over 0.1 eV in 161 of 791 voids. In 5% of hops the motion across the top is chiefly the host's, so the barrier of the guest's own step may differ. In 15 cases, a search twice as hard from another seed moved 90 solution energies by a mean of 0.24 eV (31% of their mean size): 22 down and 14 up by over 0.1 eV, and at worst by 2.0. It moved 88 barriers by a mean of 0.29 eV (22% of their mean size): 22 down and 24 up by over 0.1 eV, and at worst by 2.5. It moved those 15 cases' mean barriers by a mean of 0.16 eV (12% of their mean size). Going from the one k-point to the mesh moved 1309 barriers of voids and vacancies by a mean of 0.05 eV (5% of their mean size), and a 3×3×3 mesh then moved 16 voids' barriers by a mean of 0.02 eV (1% of their mean size). VASP's r²SCAN, on the same structures, differed from 23 barriers by a mean of 0.005 eV (0.5% of their mean size). The test of a top's order left 13 voids' barriers unchanged, 12 of them in metallic glasses. Three more, in trial cells of nitrides, gave no comparison, as the repeat found a lower start. No larger cell was tried.", "the_host": {"cells": "3 periodic cells with no surface, chosen from four or five for a low energy and no strong Bragg peak, though so small a cell can be partly ordered or demixed. Learned potentials quenched them from the melt (NEP89, under 1 GPa, at about 9 and 40 K/ps). The learned PET-MAD-S 1.6 annealed each briefly and kept whichever of 600 or more local disturbances, swaps of unlike atoms among them, lowered it, and r²SCAN relaxed it to about zero stress. Such a glass can still settle further, and a deposited film can be more porous, less pure or crystalline.", "atoms_in_a_cell": {"B": 80, "Zr": 40}, "in_r²SCAN_without_spin": {"density_g_cm3": 5.58, "one_cell's_rough_bulk_modulus_GPa": 190, "states_at_the_Fermi_level_per_eV_and_atom": 0.25, "mean_Bader_charges_e": {"B": -0.79, "Zr": 1.57}}}, "over_the_voids": {"solution_energy_eV": {"count": 6, "mean": {"PBEsol": 2.25, "RPBE": 2.27}, "r²SCAN's_range": [1.56, 2.84], "r²SCAN's_standard_error": 0.21, "methods'_agreement_beyond_0.05_eV": {"on_each_member's_sign": {"agree": 6, "disagree": 0}, "on_each_pair's_order": {"agree": 13, "disagree": 0, "too_close_to_tell": 2}}}, "barrier_eV": {"count": 6, "mean": {"r²SCAN": 2.73, "PBEsol": 2.81, "RPBE": 2.62}, "r²SCAN's_range": [1.38, 5.01], "r²SCAN's_standard_error": 0.58, "methods'_agreement_beyond_0.05_eV": {"on_each_member's_sign": {"agree": 6, "disagree": 0}, "on_each_pair's_order": {"agree": 14, "disagree": 0, "too_close_to_tell": 1}}}, "top_over_the_element_eV": {"count": 6, "mean": {"r²SCAN": 4.8, "PBEsol": 5.06, "RPBE": 4.89}, "r²SCAN's_range": [6.7], "r²SCAN's_standard_error": 0.6, "methods'_agreement_beyond_0.05_eV": {"on_each_member's_sign": {"agree": 6, "disagree": 0}, "on_each_pair's_order": {"agree": 14, "disagree": 0, "too_close_to_tell": 1}}}}, "voids": [{"cell": 1, "took_the_site_of_a_host_atom": "B", "solution_energy_eV": {"r²SCAN": 1.56, "PBEsol": 1.75}, "barrier_eV": {"r²SCAN": 5.01, "PBEsol": 5.33, "RPBE": 4.89}, "top_over_the_element_eV": {"r²SCAN": 6.57, "PBEsol": 7.08, "RPBE": 6.65}, "end_over_start_eV": {"r²SCAN": 4.88, "PBEsol": 5.22, "RPBE": 4.77}, "log10_of_the_hop's_rate_per_s": {"100 °C": {"r²SCAN": -54.7, "PBEsol": -59.1, "RPBE": -53.2, "spread": 5.9}, "400 °C": {"r²SCAN": -24.3, "PBEsol": -26.8, "RPBE": -23.5, "spread": 3.3}}, "in_r²SCAN": {"start's_distance_from_the_void_Å": 1.1, "at_the_start": {"neighbours": {"B": {"count": 6, "shortest_Å": 2.46, "mean_Å": 2.66}, "Zr": {"count": 8, "shortest_Å": 2.83, "mean_Å": 3.07}}, "charge_e": 0.74, "volume_Å³": 7.2, "moment_μB": 0.0}, "host_atoms_displaced_over_1_Å_at_the_start": {"B": 2}, "rise_in_the_cell's_pressure_on_insertion_GPa": 2.84, "estimated_change_at_a_relaxed_volume_eV": {"solution_energy": -0.19, "barrier": -0.39}, "at_the_top": {"neighbours": {"B": {"count": 5, "shortest_Å": 2.19, "mean_Å": 2.52}, "Zr": {"count": 8, "shortest_Å": 2.7, "mean_Å": 3.14}}, "charge_e": 0.72, "volume_Å³": 7.1, "moment_μB": 0.0}, "moving_most_across_the_top": "B, 2.7 Å from the guest", "at_the_end": {"neighbours": {"B": {"count": 6, "shortest_Å": 2.21, "mean_Å": 2.58}, "Zr": {"count": 9, "shortest_Å": 2.67, "mean_Å": 3.22}}, "charge_e": 0.73, "volume_Å³": 7.1, "moment_μB": 0.0}, "jump_Å": 3.48, "neighbours_left_behind": 9, "other_atoms_that_moved_over_1_Å": ["B 3.6", "B 1.4"], "band": [[0.0, 0.0], [0.0, 0.55], [0.1, 1.47], [0.1, 2.05], [0.0, 1.96], [0.2, 1.87], [1.3, 3.27], [2.4, 3.76], [2.7, 4.7], [3.2, 5.1], [3.5, 5.02]], "other_bands'_tops_eV": ["5.34 (unfinished)", "5.72 (unfinished)", "5.84 (unfinished)", "6.09 (unfinished)"], "moved_with_spin": false, "rise_in_the_cell's_pressure_from_start_to_top_GPa": 2.22}}, {"cell": 1, "solution_energy_eV": {"r²SCAN": 2.1, "PBEsol": 2.17, "RPBE": 2.28}, "barrier_eV": {"r²SCAN": 2.45, "PBEsol": 2.44, "RPBE": 2.28}, "top_over_the_element_eV": {"r²SCAN": 4.55, "PBEsol": 4.61, "RPBE": 4.56}, "end_over_start_eV": {"r²SCAN": 0.89, "PBEsol": 1.05, "RPBE": 0.85}, "log10_of_the_hop's_rate_per_s": {"100 °C": {"r²SCAN": -20.2, "PBEsol": -20.1, "RPBE": -17.9, "spread": 2.3}, "400 °C": {"r²SCAN": -5.2, "PBEsol": -5.1, "RPBE": -3.9, "spread": 1.3}}, "in_r²SCAN": {"start's_distance_from_the_void_Å": 1.7, "at_the_start": {"neighbours": {"B": {"count": 5, "shortest_Å": 2.44, "mean_Å": 2.62}, "Zr": {"count": 6, "shortest_Å": 2.62, "mean_Å": 3.0}}, "charge_e": 0.73, "volume_Å³": 7.3, "moment_μB": 0.0, "atoms_near": "B 0.31 1.61 1.80; B -1.47 1.45 1.38; B -2.21 1.18 -0.20; Zr 1.09 -1.96 1.36; B 1.41 0.42 2.33; Zr -2.13 -1.14 -1.34; Zr 0.36 2.75 -0.69; B -1.64 1.42 -1.90; B -1.50 -1.93 1.69; Zr 1.24 -0.95 -2.55; B -0.12 -2.79 -1.12; B 2.72 -1.44 -0.47; Zr 3.05 0.82 0.40; B -0.59 0.85 -3.10; B 1.61 -2.75 -0.97; B -1.04 -3.13 0.52; B 2.43 1.46 -1.98; Zr -0.69 -0.45 3.49"}, "host_atoms_displaced_over_1_Å_at_the_start": {"B": 2, "Zr": 1}, "rise_in_the_cell's_pressure_on_insertion_GPa": 2.1, "estimated_change_at_a_relaxed_volume_eV": {"solution_energy": -0.11, "barrier": -0.15}, "at_the_top": {"neighbours": {"B": {"count": 5, "shortest_Å": 2.38, "mean_Å": 2.65}, "Zr": {"count": 5, "shortest_Å": 2.66, "mean_Å": 2.83}}, "charge_e": 0.72, "volume_Å³": 7.3, "moment_μB": 0.0, "atoms_near": "B -1.81 -0.26 1.52; B -2.46 0.71 0.06; Zr 0.19 2.62 -0.46; B -1.89 1.01 -1.67; B 0.96 -0.05 2.60; B 0.98 1.51 2.16; Zr 0.69 -2.26 1.55; Zr 0.98 -1.35 -2.30; Zr 2.75 0.54 0.68; Zr -2.36 -1.60 -0.77; B 2.16 1.13 -1.73; B -0.81 0.53 -2.84; B 2.42 -1.79 -0.23; B 0.77 1.41 -2.81; B -0.38 -3.21 -0.82; B -1.90 -2.13 1.82; B 1.35 -3.11 -0.70"}, "moving_most_across_the_top": "B, 2.4 Å from the guest", "at_the_end": {"neighbours": {"B": {"count": 7, "shortest_Å": 2.34, "mean_Å": 2.55}, "Zr": {"count": 7, "shortest_Å": 2.61, "mean_Å": 3.17}}, "charge_e": 0.74, "volume_Å³": 7.0, "moment_μB": 0.0}, "jump_Å": 2.88, "neighbours_left_behind": 5, "other_atoms_that_moved_over_1_Å": ["B 1.7", "B 1.5", "Zr 1.1"], "band": [[0.0, 0.0], [0.1, 0.33], [0.2, 1.16], [0.5, 2.59], [0.7, 2.29], [1.3, 2.5], [2.3, 1.88], [2.6, 1.76], [2.7, 1.94], [3.0, 2.23], [2.9, 1.12]], "other_bands'_tops_eV": ["3.35", "4.60", "4.08 (unfinished)"], "moved_with_spin": false, "rise_in_the_cell's_pressure_from_start_to_top_GPa": 1.19}}, {"cell": 2, "solution_energy_eV": {"PBEsol": 1.72, "RPBE": 1.81}, "barrier_eV": {"r²SCAN": 2.06, "PBEsol": 2.16, "RPBE": 2.06}, "top_over_the_element_eV": {"r²SCAN": 3.69, "PBEsol": 3.88, "RPBE": 3.87}, "end_over_start_eV": {"PBEsol": 1.77, "RPBE": 1.7}, "log10_of_the_hop's_rate_per_s": {"100 °C": {"r²SCAN": -15.0, "PBEsol": -16.3, "RPBE": -15.0, "spread": 1.3}, "400 °C": {"r²SCAN": -2.3, "PBEsol": -3.0, "RPBE": -2.3, "spread": 0.7}}, "in_r²SCAN": {"start's_distance_from_the_void_Å": 0.4, "at_the_start": {"neighbours": {"B": {"count": 6, "shortest_Å": 2.43, "mean_Å": 2.63}, "Zr": {"count": 6, "shortest_Å": 2.72, "mean_Å": 2.88}}, "charge_e": 0.7, "volume_Å³": 7.1, "moment_μB": 0.0}, "host_atoms_displaced_over_1_Å_at_the_start": {}, "rise_in_the_cell's_pressure_on_insertion_GPa": 2.12, "estimated_change_at_a_relaxed_volume_eV": {"solution_energy": -0.11, "barrier": -0.07}, "at_the_top": {"neighbours": {"B": {"count": 5, "shortest_Å": 2.15, "mean_Å": 2.56}, "Zr": {"count": 7, "shortest_Å": 2.4, "mean_Å": 3.13}}, "charge_e": 0.7, "volume_Å³": 7.1, "moment_μB": 0.0}, "moving_most_across_the_top": "the guest", "at_the_end": {"neighbours": {"B": {"count": 5, "shortest_Å": 2.42, "mean_Å": 2.65}, "Zr": {"count": 7, "shortest_Å": 2.69, "mean_Å": 3.02}}, "charge_e": 0.72, "volume_Å³": 7.3, "moment_μB": 0.0}, "jump_Å": 3.56, "neighbours_left_behind": 10, "other_atoms_that_moved_over_1_Å": ["B 1.5"], "band": [[0.0, 0.0], [0.4, 0.31], [0.9, 1.11], [1.5, 1.83], [2.0, 2.07], [2.5, 1.94], [2.8, 1.78], [2.9, 1.7], [3.2, 1.9], [3.4, 1.98], [3.6, 1.79]], "band's_warnings": ["neb_end_point"], "other_bands'_tops_eV": ["2.07", "3.02 (unfinished)", "3.04 (unfinished)", "4.74 (unfinished)"], "moved_with_spin": false, "rise_in_the_cell's_pressure_from_start_to_top_GPa": 0.62}}, {"cell": 2, "took_the_site_of_a_host_atom": "B", "solution_energy_eV": {"r²SCAN": 2.84, "PBEsol": 3.19, "RPBE": 3.07}, "barrier_eV": {"r²SCAN": 3.86, "PBEsol": 4.05, "RPBE": 3.77}, "top_over_the_element_eV": {"r²SCAN": 6.7, "PBEsol": 7.24, "RPBE": 6.83}, "end_over_start_eV": {"r²SCAN": 3.74, "PBEsol": 3.93, "RPBE": 3.62}, "log10_of_the_hop's_rate_per_s": {"100 °C": {"r²SCAN": -39.2, "PBEsol": -41.8, "RPBE": -38.0, "spread": 3.8}, "400 °C": {"r²SCAN": -15.7, "PBEsol": -17.2, "RPBE": -15.0, "spread": 2.2}}, "in_r²SCAN": {"start's_distance_from_the_void_Å": 2.6, "at_the_start": {"neighbours": {"B": {"count": 9, "shortest_Å": 2.43, "mean_Å": 2.66}, "Zr": {"count": 7, "shortest_Å": 2.65, "mean_Å": 3.15}}, "charge_e": null, "moment_μB": 0.0, "atoms_near": "B -1.99 -1.25 0.63; B 1.06 -2.28 0.23; B -1.94 1.59 0.37; B -2.29 -0.70 -0.95; B 1.92 1.73 0.26; Zr -0.15 2.43 -1.03; B -2.67 0.18 0.52; B -1.38 -0.45 -2.33; Zr 0.01 -1.69 2.23; B 2.19 1.33 -1.36; B 1.42 -2.14 -1.38; Zr 2.99 -0.72 0.03; Zr 1.25 -0.31 -2.86; Zr -1.08 -2.68 -1.22; Zr 1.68 1.29 2.77; B 1.43 3.07 1.04"}, "host_atoms_displaced_over_1_Å_at_the_start": {"B": 3}, "rise_in_the_cell's_pressure_on_insertion_GPa": 2.97, "estimated_change_at_a_relaxed_volume_eV": {"solution_energy": -0.2, "barrier": -0.24}, "at_the_top": {"neighbours": {"B": {"count": 8, "shortest_Å": 2.42, "mean_Å": 2.72}, "Zr": {"count": 6, "shortest_Å": 2.55, "mean_Å": 3.0}}, "charge_e": null, "moment_μB": 0.0, "atoms_near": "B -1.44 0.37 1.91; Zr -0.33 2.47 -0.55; Zr 0.75 -2.45 -0.35; B -1.17 0.80 -2.16; B -2.11 1.32 0.89; B -1.16 -1.78 -1.67; B 0.62 -1.62 2.10; Zr 2.69 0.77 0.18; B 1.18 2.22 1.36; Zr -2.50 -1.32 0.44; B -2.12 -0.51 -1.90; B 2.13 -1.36 1.49; B -0.80 -0.75 -3.00; Zr 1.61 0.55 3.02; B 2.19 2.39 -1.57"}, "moving_most_across_the_top": "B, 2.7 Å from the guest", "at_the_end": {"neighbours": {"B": {"count": 5, "shortest_Å": 2.28, "mean_Å": 2.55}, "Zr": {"count": 8, "shortest_Å": 2.65, "mean_Å": 3.13}}, "charge_e": null, "moment_μB": 0.0}, "jump_Å": 3.39, "neighbours_left_behind": 13, "other_atoms_that_moved_over_1_Å": ["B 1.7", "B 1.2", "B 1.1"], "band": [[0.0, 0.0], [0.4, 0.23], [0.7, 0.47], [1.2, 0.9], [1.7, 1.44], [2.0, 1.93], [2.4, 2.58], [2.6, 3.35], [2.8, 3.91], [2.9, 3.87], [3.4, 3.81]], "other_bands'_tops_eV": ["5.48 (unfinished)", "5.59 (unfinished)", "6.19 (unfinished)"], "proposed_paths_that_gave_no_band": 2, "moved_with_spin": false, "rise_in_the_cell's_pressure_from_start_to_top_GPa": 1.44}}, {"cell": 3, "barrier_eV": {"PBEsol": 1.42, "RPBE": 1.41}, "end_over_start_eV": {"PBEsol": 1.11, "RPBE": 1.23}, "log10_of_the_hop's_rate_per_s": {"100 °C": {"r²SCAN": -9.1, "PBEsol": -6.2, "RPBE": -6.1, "spread": 3.0}, "400 °C": {"r²SCAN": 0.9, "PBEsol": 2.5, "RPBE": 2.6, "spread": 1.7}}, "in_r²SCAN": {"start's_distance_from_the_void_Å": 1.5, "at_the_start": {"neighbours": {"B": {"count": 7, "shortest_Å": 2.31, "mean_Å": 2.61}, "Zr": {"count": 7, "shortest_Å": 2.62, "mean_Å": 3.27}}, "charge_e": 0.77, "volume_Å³": 7.3, "moment_μB": 0.0}, "host_atoms_displaced_over_1_Å_at_the_start": {"Zr": 1}, "rise_in_the_cell's_pressure_on_insertion_GPa": 3.48, "estimated_change_at_a_relaxed_volume_eV": {"solution_energy": -0.26, "barrier": -0.06}, "at_the_top": {"neighbours": {"B": {"count": 8, "shortest_Å": 2.43, "mean_Å": 2.64}, "Zr": {"count": 4, "shortest_Å": 2.66, "mean_Å": 2.79}}, "charge_e": 0.75, "volume_Å³": 7.2, "moment_μB": 0.0, "atoms_near": "B 1.21 0.05 2.11; B 2.21 -0.87 0.95; B 0.29 2.41 0.81; B 0.46 2.37 -0.83; B -0.32 1.42 2.18; Zr -1.91 1.85 0.07; Zr 0.37 -2.34 1.24; Zr 1.29 -0.41 -2.39; B -0.15 1.62 -2.24; B -2.64 -0.84 -0.20; B -1.73 -2.15 -0.73; B 2.62 0.69 1.43; Zr -1.97 -0.20 -2.36; B -0.66 -2.49 -1.94"}, "moving_most_across_the_top": "B, 4.1 Å from the guest", "at_the_end": {"neighbours": {"B": {"count": 8, "shortest_Å": 2.28, "mean_Å": 2.48}, "Zr": {"count": 8, "shortest_Å": 2.51, "mean_Å": 3.41}}, "charge_e": 0.77, "volume_Å³": 6.9, "moment_μB": 0.0}, "jump_Å": 2.67, "neighbours_left_behind": 7, "other_atoms_that_moved_over_1_Å": ["B 2.1", "B 1.7", "Zr 1.1"], "band": [[0.0, 0.0], [0.3, 0.31], [0.4, 0.39], [0.5, 0.25], [0.4, 0.29], [0.6, 0.78], [0.8, 0.95], [1.1, 1.31], [1.2, 1.53], [1.6, 1.43], [2.7, 1.31]], "other_bands'_tops_eV": ["2.25", "2.25 (unfinished)", "2.26 (unfinished)", "2.44 (unfinished)"], "moved_with_spin": false, "rise_in_the_cell's_pressure_from_start_to_top_GPa": 0.36}}, {"cell": 3, "solution_energy_eV": {"r²SCAN": 2.49, "PBEsol": 2.45, "RPBE": 2.66}, "barrier_eV": {"r²SCAN": 1.38, "PBEsol": 1.45, "RPBE": 1.3}, "top_over_the_element_eV": {"r²SCAN": 3.87, "PBEsol": 3.91, "RPBE": 3.96}, "end_over_start_eV": {"r²SCAN": 0.99, "PBEsol": 1.14, "RPBE": 0.99}, "log10_of_the_hop's_rate_per_s": {"100 °C": {"r²SCAN": -5.8, "PBEsol": -6.7, "RPBE": -4.7, "spread": 2.0}, "400 °C": {"r²SCAN": 2.8, "PBEsol": 2.3, "RPBE": 3.4, "spread": 1.1}}, "host_settled_by_eV": {"r²SCAN": 0.2}, "in_r²SCAN": {"start's_distance_from_the_void_Å": 0.7, "at_the_start": {"neighbours": {"B": {"count": 7, "shortest_Å": 2.27, "mean_Å": 2.54}, "Zr": {"count": 7, "shortest_Å": 2.65, "mean_Å": 3.11}}, "charge_e": 0.73, "volume_Å³": 6.8, "moment_μB": 0.0}, "host_atoms_displaced_over_1_Å_at_the_start": {}, "rise_in_the_cell's_pressure_on_insertion_GPa": 1.88, "estimated_change_at_a_relaxed_volume_eV": {"solution_energy": -0.16, "barrier": -0.08}, "at_the_top": {"neighbours": {"B": {"count": 6, "shortest_Å": 2.2, "mean_Å": 2.46}, "Zr": {"count": 6, "shortest_Å": 2.73, "mean_Å": 2.98}}, "charge_e": 0.73, "volume_Å³": 6.9, "moment_μB": 0.0, "atoms_near": "B 1.75 0.80 1.06; B -0.64 1.49 -1.70; B -1.28 -1.54 -1.25; B -0.74 -0.12 -2.39; B 2.59 0.28 -0.27; Zr -2.69 -0.02 0.45; B 0.81 1.99 1.69; Zr 0.27 -0.03 2.90; Zr 1.24 2.61 -0.60; Zr -0.89 -2.72 1.00; Zr 1.54 -1.28 -2.38; B -2.45 -0.56 -1.89; Zr 2.30 -1.79 1.24; B -1.80 2.48 -0.98; B -1.89 -0.87 2.46; B 0.66 -3.34 -0.90; B 2.94 0.89 -1.75; B -2.28 0.86 2.60; B -0.11 3.33 1.26"}, "moving_most_across_the_top": "Zr, 2.7 Å from the guest", "at_the_end": {"neighbours": {"B": {"count": 9, "shortest_Å": 2.31, "mean_Å": 2.63}, "Zr": {"count": 6, "shortest_Å": 2.63, "mean_Å": 3.17}}, "charge_e": 0.77, "volume_Å³": 6.9, "moment_μB": 0.0}, "jump_Å": 2.02, "neighbours_left_behind": 5, "other_atoms_that_moved_over_1_Å": ["Zr 1.7"], "band": [[0.0, 0.0], [0.2, 0.07], [0.5, 0.31], [0.8, 0.95], [1.1, 1.3], [1.5, 1.08], [2.0, 0.91]], "other_bands'_tops_eV": ["2.05", "2.05", "1.98 (unfinished)", "2.05 (unfinished)", "2.14 (unfinished)"], "moved_with_spin": false, "rise_in_the_cell's_pressure_from_start_to_top_GPa": 0.57}}], "run_times": ["a search for paths on the learned potential PET-MAD-S 1.6 (121 atoms): 4,768 s on 16 vCPUs (AMD EPYC).", "r²SCAN relaxations and elastic bands in our DFT code, for a guest in a void, 16 runs (121 atoms): 26 to 77 s each on one H100.", "searches for saddles and their ends with a learned potential, and not DFT, 8 runs (121 atoms): 14 to 74 s each on one shared H100.", "searches for lower electronic states, and single points in r²SCAN, PBEsol and RPBE, in our DFT code, 9 runs (120 to 121 atoms): 23 to 65 s each on one H100.", "a search for paths on the learned potential PET-MAD-S 1.6, 2 runs (121 atoms): 1,004 to 1,637 s each on 4 vCPUs (Intel Xeon).", "r²SCAN relaxation of an element's crystal in our DFT code (1 atoms): 8 s on 8 vCPUs (AMD EPYC).", "PBEsol relaxation of an element's crystal in our DFT code (1 atoms): 6 s on 8 vCPUs (AMD EPYC).", "RPBE relaxation of an element's crystal in our DFT code (1 atoms): 7 s on 8 vCPUs (AMD EPYC).", "searches for lower electronic states, and single points in r²SCAN, PBEsol and RPBE, in our DFT code (120 atoms): 20 s on one H200."]}